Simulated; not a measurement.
{"formula": "CdZnS2", "space_group": "P-4m2", "property": "dielectric response", "method": {"name": "r²SCAN perturbation theory, at 0 K", "program": "dft", "known_error": "In our tests against measurements, in r²SCAN, electronic permittivities of main-group and closed-shell compounds were typically 4% too high (65 crystals), and static ones under 20 were 4% off (85, mostly measured at room temperature)."}, "notes": ["The indices and the reflectance, at normal incidence, hold well below the gap and above the vibrations, and the polarisability is by Clausius and Mossotti's relation. A single permittivity is a mean over directions, and the single index and the reflectance follow from the mean electronic permittivity. The principal indices are listed lowest first, and the birefringence is their spread.", "Tensors have x along a and y in the plane of a and b, and a Born tensor is that of the atom at its site's listed position, with a row for each direction of the field.", "The listed frequencies are harmonic, at Γ and transverse, with each degenerate set given once. Stability away from Γ wasn't calculated.", "The static permittivity is for a cell that keeps its shape, so it leaves out any part from a piezoelectric strain.", "The remaining notes are on the crystal's structure and ground state.", "The gap in r²SCAN is typically 20 to 30% too narrow, by our tests."], "caution": "Some of these results are doubtful; see the notes after them.", "values": {"static_permittivity": 8.97, "electronic_permittivity": 5.5, "ionic_permittivity": 3.48, "refractive_index": 2.34, "principal_refractive_indices": [2.339, 2.339, 2.356], "birefringence": 0.017, "reflectance_below_the_gap": 0.162, "electronic_polarisability_Å3_per_formula_unit": 12.8, "static_permittivity_tensor": [[9.07, 0, 0], [0, 9.07, 0], [0, 0, 8.79]], "electronic_permittivity_tensor": [[5.47, 0, 0], [0, 5.47, 0], [0, 0, 5.55]], "born_charges_e": [{"site": "Cd", "mean": 2.15, "tensor": [[2.07, 0, 0], [0, 2.07, 0], [0, 0, 2.32]]}, {"site": "Zn", "mean": 2.05, "tensor": [[2.13, 0, 0], [0, 2.13, 0], [0, 0, 1.89]]}, {"site": "S", "mean": -2.1, "tensor": [[-2.21, 0, 0], [0, -1.99, 0], [0, 0, -2.1]]}], "infrared_active_frequencies_cm-1": [70, 180, 244, 255, 286], "permittivity_that_each_adds": [0.06, 0.03, 2.25, 1.05, 0.08], "other_optical_frequencies_cm-1": [308], "highest_polar_longitudinal_frequency_cm-1": 320}, "structure": {"cell": {"a": 3.955, "c": 5.705}, "sites": [["Cd", "1a", 0, 0, 0], ["Zn", "1c", 0.5, 0.5, 0.5], ["S", "2g", 0, 0.5, 0.276]], "relaxed_in": "r²SCAN", "starting_structure": "a calculated one from the Materials Project"}, "ground_state": {"method": "r²SCAN", "program": "dft", "energy_above_hull_meV_per_atom": 20, "magnetic_order": "none"}, "notes_on_the_results": {"notes": ["The k-mesh may be coarse for the vibrations. It wasn't refined further, since a small error in their forces would change the static permittivity by under 4%.", "Of the 3.48 that the ions add to the mean permittivity, 2.25 comes from the vibration at 244 cm⁻¹ (kinetic energy 73% S, 15% Zn and 11% Cd) and 1.05 from that at 255 cm⁻¹ (71% S and 22% Zn). The polar vibrations' mean frequency, weighted by what each adds and taken over inverse squares, is 248 cm⁻¹. That leaves out those under 244 cm⁻¹, which together add only 0.09.", "The lowest optical vibration's kinetic energy is 46% Zn, 39% Cd and 15% S, and the highest one's 100% S.", "The remaining notes are on the crystal's structure and ground state.", "Another structure of this formula, one built by analogy in space group I-42d, lies 12 meV per atom below the crystal."]}, "run_times": {"this_property": ["r²SCAN DFPT Γ-point phonons, permittivity and Born charges with their ground state (4 atoms, 150 k-points, further k-points of its own for the field's response): 46 s on 4 vCPUs (AMD EPYC)."]}}